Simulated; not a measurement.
{"formula": "Mg6Cu7", "space_group": "R-3m", "property": "optical response and colour of a metal", "method": {"name": "r²SCAN", "program": "dft", "known_error": "In our tests on 21 metals, its reflectance near 633 nm missed the measured one by 4 percentage points in the median, but by 19 to 28 in copper, TiN and AuAl₂, and in an earlier test by 38 in VN."}, "notes": ["The spectrum is that of independent particles, without local fields or spin–orbit coupling. The free electrons' damping isn't calculated, but taken as 0.1 eV. The transitions between bands are smeared by 0.1 eV, and their lifetimes, which would smooth peaks and dips, are left out.", "A reflectance is a flat surface's at normal incidence, and the colour is that of its mirror reflection in daylight. They and ε are means over polarisations. The film is free-standing and has that mean ε, and the sunlight is AM1.5G. The sphere is far smaller than the wavelength, and a value for a range is a mean over photon energy.", "r²SCAN puts the filled d bands of Cu too high, so any transitions from them begin too low, in a true metal by some tenths of an eV.", "The lowest plasmon is taken as the first energy at which ε₁ rises through zero with an ε₂ under 2, or under 5 if that zero is sharp. The strongest peak of energy loss can lie far higher. Over 8 eV ε₁ often grazes zero, so the plasmon can be many eV wide, and another zero could have counted. Its energy hasn't been tested against measurement."], "values": {"unscreened_plasma_energy_of_free_electrons_eV": 6.3, "least_unscreened_plasma_energy_over_polarisations_eV": 5.66, "polarisation_of_plasmon_and_onset": "across c", "lowest_plasmon_eV": 11.43, "interband_onset_eV": null, "reflectance_percent": {"450 nm": 71, "550 nm": 80, "633 nm": 80, "650 nm": 80}, "permittivity_at_633_nm": {"ε1": -21, "ε2": 14}, "interband_ε2": {"0.5 eV": 118, "0.75 eV": 48, "1 eV": 37, "1.25 eV": 29, "1.5 eV": 24, "2 eV": 13, "3 eV": 6.2, "5 eV": 3.4}, "plasmonic_quality_−ε1/ε2_at_633_nm": 1.5, "colour_CIELAB": {"L*": 91, "a*": -2, "b*": 6, "C*": 6}, "sunlight_absorbed_by_an_opaque_piece_percent": 20, "daylight_through_a_10_nm_film_percent": 28, "width_of_hyperbolic_range_eV": 0.0, "absorption_of_a_small_sphere_in_water_um2_per_um3": {"400 to 700 nm": 17, "700 to 1350 nm": 2.5}, "mean_interband_ε2_from_800_to_2500_nm": 45}, "structure": {"cell": {"a": 5.005, "c": 27.159}, "sites": [["Mg", "6c", 0, 0, 0.1674], ["Mg", "6c", 0, 0, 0.3455], ["Mg", "6c", 0, 0, 0.4484], ["Cu", "3a", 0, 0, 0], ["Cu", "18h", 0.1662, 0.8338, 0.7418]], "relaxed_in": "r²SCAN", "starting_structure": "a calculated one from the Alexandria database"}, "ground_state": {"method": "r²SCAN", "program": "dft", "energy_above_hull_meV_per_atom": 16, "magnetic_order": "none"}, "notes_on_the_results": {"notes": ["The free electrons' plasma energy is 6.30 eV (6.6 across c and 5.7 along c). The plasmon is given for light polarised across c, where the crystal conducts best. With the transitions between bands, the lowest plasmon lies at 11.43 eV, where that polarisation's ε₁ rises through zero and ε₂, with the free electrons' part, is 0.86.", "For light polarised across c, the ε₂ of the transitions between bands is already over 1 at 0.3 eV, the lowest energy that is looked at, so no onset is given. A clear window, in which it stays under 1 just above the plasmon, is looked for only where the plasmon lies under 5 eV.", "The absorption of a small sphere of it in water has no strong, clear peak between 0.5 and 5 eV, but rises to 155 μm² per μm³ by 5 eV. The sphere's plasmon needs ε₁ near −3.5 and a small ε₂."]}, "run_times": {"this_property": ["r²SCAN single point with independent-particle optics (13 atoms, 392 k-points, 158 bands, k·p interpolation between the k-points): 2.4 min on 4 vCPUs (AMD EPYC)."]}}